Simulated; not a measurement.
{"formula": "OsS2", "space_group": "Pa-3", "property": "relaxed structure and ground state", "method": {"name": "PBE", "program": "dft", "in_general": "The crystal is relaxed with density functional theory in a plane-wave PAW code, using PBE, a GGA functional, with spin. DFT starts from a learned potential's guess (PET-MAD or PET-OMat) where that lies near the starting structure, and from the starting structure too where the guess goes far. A few collinear magnetic orders are tried wherever a moment survives, and the relaxation keeps the starting symmetry unless such an order lowers it. All this is at 0 K, for perfectly ordered crystals, without zero-point energy, spin–orbit coupling, a Hubbard U or long-range dispersion forces."}, "structure": {"cell": {"a": 5.662}, "sites": [["Os", "4a", 0, 0, 0], ["S", "8c", 0.3837, 0.3837, 0.3837]], "relaxed_in": "PBE", "starting_structure": "a measured one from the Crystallography Open Database", "before_relaxation": {"space_group": "Pa-3", "cell": {"a": 5.619}, "sites": [["Os", "4a", 0, 0, 0], ["S", "8c", 0.3862, 0.3862, 0.3862]]}}, "values": {"volume_Å3_per_atom": 15.13, "density_g_per_cm3": 9.31, "formation_energy_eV_per_atom": -0.37, "band_gap_eV": 0.0, "magnetic_order": "none"}, "measured": ["Measured at an unlisted temperature: a = 5.619 Å (Stingl et al., Zeitschrift für Kristallographie, 1992; COD 9008419). The relaxed volume is 2.3% larger. In the measured cell, the relaxed fractional coordinates put every atom within 0.03 Å of its measured place."], "notes_on_the_results": {"notes": ["Relaxed OsS₂: space group Pa-3, 12 atoms in the primitive cell, 15.13 Å³ per atom, 9.31 g/cm³", "Neighbours: Os has 6 S at 2.36 Å [OsS₆ octahedron, angles 86 to 94°]. S has 1 S at 2.28 Å and 3 Os at 2.36 Å.", "Formation energy: −0.370 eV per atom, from hcp Os (space group P6_3/mmc) and orthorhombic S₈ (space group Fddd).", "Magnetism: no moments. No lower state came from starting with parallel spins.", "Band gap (PBE): none, as the valence and conduction bands overlap, by at least 0.11 eV. The density of states at the Fermi level, averaged over about 0.1 eV, is 0.03 per eV per atom."]}, "run_times": {"this_calculation": ["PBE single point, 5 runs (12 atoms): from 3 s (250 k-points, light settings) to 24 s (250 k-points, spin-polarised, light settings) on 4 vCPUs (Intel Xeon), summing to 50 s.", "PBE relaxation, 2 runs (12 atoms): 10 s (250 k-points, 2 steps) and 16 s (5×5×5 k-mesh, 5 steps) on 4 vCPUs (Intel Xeon).", "PBE single point with band energies, 2 runs (12 atoms, 250 k-points): 5 s (bands at 9 k-points) and 12 s (bands at 69 k-points) on 4 vCPUs (Intel Xeon).", "PBE single point with band energies (12 atoms, 250 k-points, bands at 248 k-points): 6 s on 16 vCPUs (AMD EPYC).", "Together these used 7.8 vCPU-minutes."]}}